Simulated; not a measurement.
{"material": "amorphous In₆₀Ga₃₅Sn₅ oxide", "family": "amorphous oxide semiconductors", "design": {"base": "In", "second": "Ga", "second_percent": 35, "third": "Sn", "third_percent": 5, "fourth": null, "fourth_percent": 0}, "nominal_atomic_percent": {"Ga": 13.86, "In": 23.76, "O": 60.4, "Sn": 1.98}, "method": "One cell of this glass, which learned potentials quenched from the melt and DFT then relaxed. One cell's values scatter about the glass's. Springs kept the hot anions from pairing. So fast a quench leaves more disorder than a real glass has, and the composition may really crystallise or unmix. VASP then calculated the cells in r²SCAN+rVV10 at one k-point, without spin. A cell counts as relaxed if no force is over 0.15 eV/Å. A learned potential proposes how the ions follow a strain or a field, and directions in which it slides are pinned. That can leave one cell's modulus a fifth too high. The moduli are Voigt's averages, an upper bound. Neighbours are counted within 1.32 times the cation's usual distance to its three nearest anions, and their means are over the cations. The mean bond length averages each kind of bond's median. The formation energy is from the elements' crystals and molecules, whose runs had their own cutoff and k-meshes, with no correction. The electrons' responses are plain r²SCAN's. ε∞ is from our DFT code, by perturbation theory on a 3×3×3 mesh, with the cells as VASP had relaxed them. The ions' part of κ is VASP's, with Born charges from a finite field at one k-point. The spectrum is VASP's, of independent electrons on a 3×3×3 mesh, with the empty bands raised by HSE06's shift. Tauc's line is fitted where α is 30,000 to 200,000 per cm, and no gap is given where it ends well below the cells' lowest transitions. The index is at 633 nm, from our DFT code's ε∞, with that spectrum's dispersion.", "check_against_measurements": {"summary": "Against measurements on dense films and bulk glasses of oxides and oxynitrides, this method's mean error, and its root-mean-square error in a change, were: density 1% low and 5% (45 cases); Young's modulus 18% low and 21% (29 cases); index 1% high and 3% (34 cases); dielectric constant κ 3% low and 37% (76 cases); Tauc gap 13% low and 23% (31 cases, and 1 with no value). Over amorphous materials of all sorts, they were 1% high and 2% for 50 bond lengths, and 1% high and 13% for 53 coordination numbers. No formation energy or thermal conductivity was compared. Those cases had ε∞ from VASP's finite field at one k-point, so the index and κ with our DFT code's ε∞ haven't been compared with measurements.", "properties": {"density": {"bar": "met", "least_change_taken_as_resolved": "12%"}, "Young's modulus": {"bar": "missed, with an error in a change of 21% (23% among films), against a bar of 11% and 64% for predicting no change", "least_change_taken_as_resolved": "26%"}, "refractive index": {"bar": "missed, with an error in a change of 4.1% among films, against a bar of 3.5% and 19% for predicting no change", "least_change_taken_as_resolved": "7%"}, "dielectric constant κ": {"bar": "missed, with an error in a change of 37% (45% among films), against a bar of 15% and 90% for predicting no change", "least_change_taken_as_resolved": "57%"}, "mean bond length": {"bar": "missed, with an error in a change of 2.7% among films, against a bar of 2% and 22% for predicting no change", "least_change_taken_as_resolved": "4%"}, "mean coordination number": {"bar": "missed, with an error in a change of 13% (15% among films), against a bar of 10% and 69% for predicting no change", "least_change_taken_as_resolved": "17%"}}}, "atoms_in_the_cell": {"Ga": 14, "In": 24, "O": 61, "Sn": 2}, "density_g_per_cm3": 6.471, "youngs_modulus_gpa": 112.403, "mean_coordination": 5.45, "mean_bond_length_angstrom": 2.084, "formation_energy_ev_per_atom": -1.862, "static_dielectric_constant": 16.671, "refractive_index": 2.121, "bulk_modulus_gpa": 118.518, "shear_modulus_gpa": 41.881, "electronic_dielectric_constant": 4.268, "hse06_gap_between_levels_at_gamma_ev": 2.294, "failures": [], "structure_from_the_learned_potential": {"cubic_cell_side_angstrom": 10.856, "positions_angstrom": {"Ga": [[7.181, 8.213, 9.162], [8.156, 0.532, 5.279], [1.635, 8.938, 7.483], [0.899, 6.439, 5.52], [7.635, 3.01, 9.887], [9.951, 8.854, 5.64], [7.803, 4.88, 3.473], [0.917, 7.282, 2.614], [1.728, 4.46, 2.439], [8.909, 2.212, 1.936], [4.868, 5.172, 3.328], [1.403, 1.58, 2.561], [3.658, 0.931, 6.186], [3.833, 0.252, 1.187]], "In": [[8.871, 0.203, 8.851], [5.463, 0.634, 9.179], [10.678, 3.637, 7.869], [7.21, 10.306, 0.951], [5.293, 5.186, 8.741], [10.486, 3.85, 4.681], [6.104, 9.776, 6.359], [4.214, 8.539, 9.448], [10.425, 9.998, 2.805], [1.205, 9.433, 10.546], [9.917, 5.129, 0.674], [2.119, 6.177, 9.939], [4.605, 3.473, 0.734], [4.206, 6.792, 6.302], [6.95, 6.338, 0.754], [0.675, 0.703, 5.808], [4.209, 7.986, 1.781], [7.852, 3.251, 6.828], [7.097, 8.493, 3.566], [2.927, 3.655, 5.478], [5.896, 1.782, 3.602], [0.369, 1.767, 10.778], [3.003, 2.995, 8.677], [2.871, 9.272, 4.296]], "O": [[1.072, 2.571, 9.066], [3.579, 4.651, 10.093], [3.996, 9.909, 2.614], [0.194, 8.352, 4.156], [10.211, 2.363, 6.133], [8.484, 5.894, 2.06], [4.155, 1.982, 4.773], [6.516, 3.464, 8.387], [1.403, 0.181, 3.778], [1.321, 3.01, 1.308], [8.513, 9.469, 2.388], [3.892, 4.207, 7.309], [8.095, 9.466, 10.093], [9.24, 3.106, 0.263], [4.144, 1.97, 10.023], [7.916, 10.811, 7.037], [10.602, 0.0, 9.945], [4.944, 10.193, 10.81], [1.996, 0.405, 0.905], [6.229, 3.914, 3.224], [9.281, 3.622, 3.004], [2.147, 7.635, 6.166], [3.648, 6.811, 8.378], [0.414, 8.639, 1.442], [3.519, 4.228, 2.402], [8.117, 8.429, 5.436], [6.84, 6.451, 4.237], [6.293, 8.432, 1.613], [2.23, 1.996, 6.713], [2.564, 9.749, 8.865], [5.96, 7.031, 9.897], [0.998, 4.683, 6.244], [6.493, 4.225, 0.027], [6.641, 10.572, 4.45], [2.674, 7.539, 3.155], [10.42, 1.114, 1.951], [10.213, 7.043, 6.391], [7.459, 2.197, 5.117], [0.067, 9.808, 6.948], [8.963, 2.401, 8.525], [2.907, 7.886, 0.119], [7.405, 1.255, 2.12], [0.299, 5.202, 9.41], [4.811, 8.53, 5.268], [7.246, 1.145, 10.117], [6.133, 6.196, 7.02], [5.137, 0.681, 7.161], [0.692, 5.69, 3.778], [9.75, 10.68, 4.782], [0.998, 5.813, 1.252], [5.135, 6.128, 1.798], [8.989, 5.039, 7.684], [4.662, 1.716, 1.866], [1.454, 3.061, 3.87], [8.347, 7.697, 7.887], [5.842, 9.27, 8.359], [8.555, 4.778, 5.225], [3.84, 5.413, 4.811], [2.577, 10.279, 6.08], [8.828, 6.44, 10.32], [0.723, 7.824, 8.972]], "Sn": [[9.912, 6.658, 8.616], [7.926, 6.498, 6.162]]}}, "structure_relaxed_by_dft": {"cubic_cell_side_angstrom": 10.827, "positions_angstrom": {"Ga": [[7.184, 8.202, 9.163], [8.122, 0.532, 5.222], [1.642, 8.949, 7.462], [0.901, 6.466, 5.455], [7.637, 2.998, 9.849], [9.895, 8.81, 5.641], [7.74, 4.87, 3.431], [0.923, 7.256, 2.576], [1.745, 4.445, 2.445], [8.865, 2.192, 1.932], [4.933, 5.289, 3.359], [1.408, 1.553, 2.555], [3.622, 0.951, 6.204], [3.843, 0.272, 1.173]], "In": [[8.875, 0.182, 8.806], [5.47, 0.68, 9.177], [10.69, 3.627, 7.818], [7.194, 10.253, 0.962], [5.302, 5.143, 8.733], [10.449, 3.856, 4.646], [6.059, 9.77, 6.356], [4.221, 8.53, 9.416], [10.372, 9.942, 2.802], [1.221, 9.429, 10.519], [9.895, 5.103, 0.725], [2.138, 6.157, 9.931], [4.633, 3.562, 0.83], [4.196, 6.774, 6.308], [6.928, 6.332, 0.754], [0.657, 0.71, 5.78], [4.19, 7.947, 1.747], [7.847, 3.19, 6.802], [6.98, 8.429, 3.568], [2.923, 3.661, 5.442], [5.851, 1.786, 3.587], [0.351, 1.776, 10.756], [3.013, 2.986, 8.704], [2.886, 9.259, 4.285]], "O": [[1.08, 2.554, 9.049], [3.586, 4.638, 10.096], [4.013, 9.878, 2.603], [0.189, 8.256, 4.175], [10.127, 2.366, 6.089], [8.473, 5.931, 2.077], [4.141, 1.983, 4.785], [6.486, 3.386, 8.337], [1.389, 0.129, 3.769], [1.316, 3.014, 1.305], [8.45, 9.403, 2.434], [3.881, 4.188, 7.303], [8.116, 9.441, 10.095], [9.228, 3.099, 0.265], [4.155, 1.979, 10.064], [7.901, 10.778, 6.993], [10.587, 0.002, 9.919], [4.964, 10.172, 10.785], [1.993, 0.403, 0.914], [6.193, 3.876, 3.101], [9.246, 3.63, 2.972], [2.155, 7.639, 6.151], [3.646, 6.799, 8.365], [0.397, 8.62, 1.429], [3.526, 4.229, 2.516], [8.081, 8.258, 5.373], [6.535, 6.357, 4.038], [6.267, 8.363, 1.575], [2.173, 2.015, 6.69], [2.588, 9.766, 8.841], [5.956, 7.004, 9.844], [0.98, 4.686, 6.194], [6.51, 4.24, 10.804], [6.6, 10.523, 4.441], [2.674, 7.521, 3.143], [10.379, 1.097, 1.959], [10.212, 7.015, 6.425], [7.437, 2.21, 5.055], [0.037, 9.798, 6.95], [8.982, 2.398, 8.5], [2.884, 7.9, 0.105], [7.364, 1.226, 2.122], [0.339, 5.175, 9.332], [4.81, 8.505, 5.251], [7.275, 1.134, 10.097], [6.141, 6.163, 7.005], [5.11, 0.694, 7.169], [0.684, 5.649, 3.721], [9.713, 10.614, 4.767], [1.025, 5.803, 1.201], [5.031, 6.034, 1.631], [8.934, 5.04, 7.673], [4.609, 1.749, 1.89], [1.427, 3.002, 3.879], [8.384, 7.729, 7.898], [5.856, 9.266, 8.349], [8.496, 4.826, 5.173], [3.799, 5.436, 4.817], [2.566, 10.253, 6.081], [8.842, 6.42, 10.312], [0.744, 7.834, 8.973]], "Sn": [[9.937, 6.656, 8.633], [7.977, 6.436, 6.289]]}}, "run_times": ["r²SCAN response to a field in our DFT code, 4 runs (101 atoms): 31 to 35 s each on one H100."]}